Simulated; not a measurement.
{"formula": "Y2Cu3ZnGe4", "space_group": "P-4m2", "property": "plasma frequency and Fermi velocity", "method": {"name": "r²SCAN", "program": "The DFT code and BoltzTraP2 26.3.1", "known_error": "In our tests on 28 metals, its plasma frequencies missed the measured ones by 13% in the median and were mostly too high, most of all in the magnets Fe and FeSn, at 1.7 and 2.6 times the measured."}, "notes": ["BoltzTraP2 interpolated the bands from 765 irreducible k-points. The sums over the Fermi surface are at 300 K, without spin–orbit coupling. The plasma frequency is Drude's, unscreened. All electrons are taken to have one mean free path λ, which isn't calculated. Correlations that make electrons heavier are left out."], "structure": {"cell": {"a": 4.046, "c": 10.431}, "sites": [["Y", "2g", 0, 0.5, 0.2501], ["Cu", "1a", 0, 0, 0], ["Cu", "2g", 0, 0.5, 0.6347], ["Zn", "1b", 0.5, 0.5, 0], ["Ge", "1c", 0.5, 0.5, 0.5], ["Ge", "1d", 0, 0, 0.5], ["Ge", "2g", 0, 0.5, 0.859]], "relaxed_in": "r²SCAN", "starting_structure": "a calculated one from the Alexandria database"}, "values": {"plasma_frequency_eV": 4.24, "rms_fermi_velocity_1e5_m_per_s": 7.3, "resistivity_times_mean_free_path_1e-16_ohm_m2": 21.9, "lowest_plasma_frequency_eV": 2.39, "highest_plasma_frequency_eV": 4.91, "resistivity_times_mean_free_path_along_best_axis_1e-16_ohm_m2": 17.3, "resistivity_times_mean_free_path_along_worst_axis_1e-16_ohm_m2": 46.5}, "ground_state": {"method": "r²SCAN", "program": "dft", "energy_above_hull_meV_per_atom": 35, "magnetic_order": "none"}, "notes_on_the_results": {"notes": ["The plasma frequency is 4.91 eV in the ab plane and 2.39 along c, with a root mean square of 4.24. On their own k-mesh, these sums have 0.22 states per eV and atom at the Fermi level.", "The resistivity times λ is 17.3 × 10⁻¹⁶ Ω m² in the ab plane and 46.5 along c, with a harmonic mean of 21.9."]}, "run_times": {"this_property": ["r²SCAN single point with band energies (10 atoms, 256 k-points, bands at 50 k-points): 24 s on 4 vCPUs (AMD EPYC).", "r²SCAN single point with band energies, 6 runs (10 atoms, 256 k-points): from 13 s (bands at 126 k-points) to 30 s (bands at 765 k-points) on 16 vCPUs (AMD EPYC), summing to 2.2 min.", "BoltzTraP2, band interpolation and Boltzmann transport, 4 runs (10 atoms, 5 bands): from 5 s (288 irreducible k-points) to 8 s (765 irreducible k-points) on 4 vCPUs, summing to 26 s.", "Together these used 39 vCPU-minutes."]}}